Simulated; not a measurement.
{"formula": "FeTi3S6", "space_group": "P-31c", "property": "surface energy and work function", "of": {"face": "(1 1 -2 0)", "termination": "S (out of 3 S), with 2 S (out of 3 S) at 0.98 Å, FeTi3 at 1.96 Å, 3 S at 2.97 Å, 3 S at 3.97 Å and FeTi3 at 4.97 Å beneath it as cut"}, "method": {"name": "r²SCAN on a slab", "program": "dft", "known_error": "In our r²SCAN tests on four faces of Fe and Ni, work functions were 0.25 to 1.0 eV too low, and Fe's mean surface energy matched measurement; other magnets' are untested."}, "notes": ["Those differ slightly, which adds to the error of any difference between the runs, and can by itself fail a check.", "The slab was started in the crystal's magnetic order, and no other was tried at the face.", "The surface stress is rough: in our test on one face of a metal, it went from 0.8 to 1.9 N/m with the mesh and the thickness.", "The moments are sizes, for each element's outermost atoms, however deep those lie. Each is within a sphere whose radius is about 0.4 of its atom's shortest bond, so a change in that bond at the face changes the value by that alone.", "The cut isn't flat, but goes round some atoms.", "The cut breaks 6.7 Fe–S (2.44 to 2.49 Å) and 6.7 Ti–S (2.44 to 2.52 Å) bonds per nm², for the two new faces together.", "The slab is bare and stoichiometric. A learned potential (PET-OMat) chose its cut and starting positions, from which r²SCAN relaxed it. A reconstruction may have been missed, and no other thickness was tried.", "The remaining notes are on the crystal's structure and ground state.", "A real form can lie above another if it is made at high pressure or temperature. DFT can also misrank two forms, as r²SCAN puts rutile above anatase, and hcp Co above bcc.", "r²SCAN can give a metal moments that are too large, or that the real one lacks, and can choose the wrong order."], "caution": "The crystal's structure or ground state is in some doubt; see the notes after the results.", "structure": {"cell": {"a": 6.029, "c": 11.458}, "sites": [["Fe", "2b", 0, 0, 0], ["Ti", "2c", "1/3", "2/3", 0.25], ["Ti", "4f", "1/3", "2/3", 0.4986], ["S", "12i", 0.0051, 0.3383, 0.1235]], "relaxed_in": "r²SCAN", "starting_structure": "a calculated one from the Materials Project", "slab": {"atoms": 80, "thickness_A": 12.0, "surface_cell": {"a": 10.48, "b": 11.46, "gamma": 90.0}}}, "values": {"surface_energy_J_per_m2": 0.51, "work_function_eV": 5.5, "tensile_surface_stress_averaged_over_directions_N_per_m": 0.4, "outer_atoms_move_out_from_slab_middle_A": {"S": -0.04}, "moment_within_spheres_of_topmost_atoms_μB": {"Fe": 3.03}, "their_moment_within_spheres_in_the_crystal_μB": {"Fe": 3.38}}, "ground_state": {"method": "r²SCAN", "program": "dft", "energy_above_hull_meV_per_atom": 52, "magnetic_order": "antiferromagnetic"}, "notes_on_the_results": {"notes": ["The slab has a gap of 0.16 eV, at whose middle the Fermi level is taken.", "The remaining notes are on the crystal's structure and ground state.", "The crystal lies 52 meV per atom above another structure of this formula, one from the Materials Project in space group R-3.", "A distortion to a lower symmetry strains the crystal by up to 0.7% and shifts atoms by up to 0.07 Å, which is averaged out in the structure that is given.", "The ground state's bands, in r²SCAN, touch or overlap only slightly, and that functional can close a real gap."]}, "run_times": {"this_property": ["The learned potential PET-OMat, first guess at the structure, which DFT may not use (40 atoms): 10 s on 4 vCPUs (AMD EPYC).", "The learned potential PET-OMat, screening and relaxations of candidate slabs, 4 runs: from 73 s (at most 96 atoms, 1 face) to 5.3 min (at most 96 atoms, 6 faces) on 16 vCPUs, summing to 13 min.", "r²SCAN relaxation in a fixed cell, 3 runs (spin-polarised, cell with vacuum): from 4.4 min (40 atoms, 24 k-points, 7 steps) to 10 min (80 atoms, 16 k-points, 11 steps) on 16 vCPUs (AMD EPYC), summing to 21 min.", "r²SCAN single point, 6 runs (spin-polarised): from 3.7 min (40 atoms, 54 k-points, cell with vacuum) to 7.1 min (40 atoms, 330 k-points) on 16 vCPUs (AMD EPYC), summing to 31 min.", "r²SCAN single point (80 atoms, 45 k-points, spin-polarised, cell with vacuum): 6.8 min on 32 vCPUs (AMD EPYC).", "r²SCAN single point with band energies, 2 runs (spin-polarised, cell with vacuum): 4.7 min (40 atoms, 54 k-points, bands at 17 k-points) and 6.1 min (80 atoms, 30 k-points, bands at 14 k-points) on 16 vCPUs (AMD EPYC).", "r²SCAN relaxation in a fixed cell (80 atoms, 24 k-points, spin-polarised, cell with vacuum, 19 steps): 8.2 h on 16 vCPUs (AMD EPYC).", "Together these used 155 vCPU-hours.", "These runs were for 4 cuts of its faces together."]}}